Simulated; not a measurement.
{"title": "K dissolved in RuAl", "series": ["Guests in RuAl, on the Al site", "Guests in RuAl, on the Ru site", "K in intermetallic compounds, on a host atom's site"], "method": "Plane-wave PAW DFT in our DFT code, in a neutral periodic cell of the ideal crystal, of fixed size, at 0 K, with no zero-point energy or spin–orbit coupling. The learned potentials PET-MAD-S 1.6 and PET-OMat-S 1.0 proposed starting structures, and give none of the values. r²SCAN relaxed them with quicker settings: a 2×2×2 k-mesh, a smearing of 0.2 eV, coarser grids, larger cores for a host's late metals, and plane waves that fade out around 390 eV. r²SCAN's energies are single points at those structures, on a 5×5×5 mesh (interpolated from a coarser one) with that cutoff at 450 eV and a search for lower electronic and magnetic states, and are extrapolated from a smearing of 0.1 eV to none. PBEsol, RPBE and optB86b-vdW gave single points on the coarse mesh, with spin only where r²SCAN has moments and with those structures stretched to each one's own lattice, and take r²SCAN's correction for the mesh.", "definitions": "A solution energy is that of putting one guest atom in the crystal, and is positive where that costs energy. The guest comes from body-centred cubic K. A removed host atom goes to a reservoir at either of two limits. Each is where the host meets that pure element (hexagonal close-packed Ru; face-centred cubic Al) or, if that comes first, where the other element's vacancies cost nothing. Each method has its own limits, which are named as in r²SCAN. These are outer bounds, which ignore antisites, the host's other compounds and any that the guest would form. A relaxation volume is by how much the defect would swell a free crystal, from the cell's pressure. The strain energy is roughly what that swelling would take off the solution energy, and hasn't been taken off. A route's highest saddle includes the making of any vacancy, and so is its activation energy in equilibrium, along its easiest direction. Routes and sites that aren't listed aren't compared, and may be lower.", "known_errors": "These solution energies haven't been checked against measurements. In compounds, activation energies were on average 51% off the measured ones, and 9 of 10 were too high. That misses our mark for the values. In tests, a final mesh 1.6 times as dense moved 9 solution energies by 0.03 eV on average (0.9% of their size, and 0.06 eV at most). Cells of twice the size moved 15 solution energies by 0.05 eV on average (1.4% of their size, and 0.19 eV at most). VASP in our DFT code's place moved 9 solution energies by 0.01 eV on average (0.3% of their size, and 0.03 eV at most).", "doubts": ["Some of these results are doubtful; see the notes after them."], "host": {"name": "RuAl", "structure": "CsCl type", "space_group": "Pm-3m (221)", "r²SCAN lattice constants, Å": [2.983, 2.983, 2.983], "r²SCAN bulk modulus, GPa": 220, "supercell": "108 sites, at least 12.66 Å from their images", "formation energy, eV per atom": {"r²SCAN": -0.71, "PBEsol": -0.63, "RPBE": -0.63, "optB86b-vdW": -0.63}, "r²SCAN mean Bader charges, e": {"Ru": -2.12, "Al": 2.12}, "r²SCAN chemical potentials, in eV from the pure elements'": {"Ru-rich": {"Ru": 0.0, "Al": -1.42}, "Al-rich": {"Ru": -1.42, "Al": 0.0}}}, "sites": {"on the Ru site": {"solution energy, eV": {"against pure Ru": {"r²SCAN": 5.56, "PBEsol": 5.43, "RPBE": 5.59, "optB86b-vdW": 5.19}, "Ru-rich": {"r²SCAN": 5.56, "PBEsol": 5.43, "RPBE": 5.59, "optB86b-vdW": 5.19}, "Al-rich": {"r²SCAN": 4.13, "PBEsol": 4.17, "RPBE": 4.32, "optB86b-vdW": 3.93}}, "agreement": "r²SCAN, PBEsol, RPBE and optB86b-vdW put its value against pure Ru from 5.19 to 5.59 eV, a spread of 7% of r²SCAN's value.", "in r²SCAN": {"guest's nearest atoms' distances, Å": {"Al": [2.82, 2.82, 2.82, 2.82, 2.82, 2.82, 2.82, 2.82], "Ru": [2.97, 2.97, 2.97, 2.97, 2.98, 2.98]}, "guest's Bader charge, e": 0.46, "guest's Bader volume, Å³": 13.1, "guest's moment, μB": 0.0, "relaxation volume, Å³": 14.9, "those distances in the perfect crystal, Å": {"Al": [2.58, 2.58, 2.58, 2.58, 2.58, 2.58, 2.58, 2.58], "Ru": [2.98, 2.98, 2.98, 2.98, 2.98, 2.98]}, "guest's distance from the site, Å": 0.0, "largest move of a host atom, Å": 0.24, "strain energy of the fixed cell, eV": 0.11, "atoms around the guest (x y z from it, Å)": "Al 1.63 -1.63 1.63; Al -1.63 -1.63 1.63; Al -1.63 -1.63 -1.63; Al 1.63 -1.63 -1.63; Al 1.63 1.63 1.63; Al -1.63 1.63 1.63; Al 1.63 1.63 -1.63; Al -1.63 1.63 -1.63; Ru 0.00 -2.97 0.00; Ru 2.97 0.00 0.00; Ru -2.97 0.00 0.00; Ru 0.00 2.97 0.00; Ru 0.00 0.00 2.98; Ru 0.00 0.00 -2.98"}}, "on the Al site": {"solution energy, eV": {"against pure Al": {"r²SCAN": 8.26, "PBEsol": 7.76, "RPBE": 8.02, "optB86b-vdW": 7.52}, "Ru-rich": {"r²SCAN": 6.83, "PBEsol": 6.51, "RPBE": 6.75, "optB86b-vdW": 6.26}, "Al-rich": {"r²SCAN": 8.26, "PBEsol": 7.76, "RPBE": 8.02, "optB86b-vdW": 7.52}}, "agreement": "r²SCAN, PBEsol, RPBE and optB86b-vdW put its value against pure Al from 7.52 to 8.26 eV, a spread of 9% of r²SCAN's value.", "in r²SCAN": {"guest's nearest atoms' distances, Å": {"Ru": [2.68, 2.68, 2.68, 2.68, 2.68, 2.68, 2.68, 2.68], "Al": [3.03, 3.03, 3.03, 3.03, 3.04, 3.04]}, "guest's Bader charge, e": 0.44, "guest's Bader volume, Å³": 11.4, "guest's moment, μB": 0.0, "relaxation volume, Å³": 10.6, "those distances in the perfect crystal, Å": {"Ru": [2.58, 2.58, 2.58, 2.58, 2.58, 2.58, 2.58, 2.58], "Al": [2.98, 2.98, 2.98, 2.98, 2.98, 2.98]}, "guest's distance from the site, Å": 0.0, "largest move of a host atom, Å": 0.09, "strain energy of the fixed cell, eV": 0.05, "atoms around the guest (x y z from it, Å)": "Ru -1.54 -1.54 1.55; Ru -1.54 1.54 -1.55; Ru 1.54 1.54 -1.55; Ru -1.54 1.54 1.55; Ru 1.54 -1.54 1.55; Ru 1.54 -1.54 -1.55; Ru -1.54 -1.54 -1.55; Ru 1.54 1.54 1.55; Al 0.00 -3.03 0.00; Al 3.03 0.00 0.00; Al -3.03 0.00 0.00; Al 0.00 3.03 0.00; Al 0.00 0.00 -3.04; Al 0.00 0.00 3.04"}}}, "compared": {"Ru-rich": {"lowest of these sites": {"r²SCAN": "Ru site", "PBEsol": "Ru site", "RPBE": "Ru site", "optB86b-vdW": "Ru site"}, "each route's highest saddle over the guest on its lowest site, eV": {"by Ru vacancies": {"r²SCAN": 3.55, "PBEsol": 3.68, "RPBE": 3.28, "optB86b-vdW": 3.45}, "by Al vacancies": {"r²SCAN": 5.42, "PBEsol": 5.57, "RPBE": 5.07, "optB86b-vdW": 5.31}}, "lowest of these routes": {"r²SCAN": "by Ru vacancies", "PBEsol": "by Ru vacancies", "RPBE": "by Ru vacancies", "optB86b-vdW": "by Ru vacancies"}}, "Al-rich": {"lowest of these sites": {"r²SCAN": "Ru site", "PBEsol": "Ru site", "RPBE": "Ru site", "optB86b-vdW": "Ru site"}, "each route's highest saddle over the guest on its lowest site, or in a pair with a vacancy where that lies lower, eV": {"by Ru vacancies": {"r²SCAN": 2.48, "PBEsol": 2.58, "RPBE": 2.32, "optB86b-vdW": 2.38}, "by Al vacancies": {"r²SCAN": 10.05, "PBEsol": 9.48, "RPBE": 9.19, "optB86b-vdW": 9.28}}, "such a pair's depth under the lowest site, with its vacancy paid for and with no clusters, eV": {"on Ru sites": {"r²SCAN": 0.35, "PBEsol": 0.15, "RPBE": 0.31, "optB86b-vdW": 0.19}}, "lowest of these routes": {"r²SCAN": "by Ru vacancies", "PBEsol": "by Ru vacancies", "RPBE": "by Ru vacancies", "optB86b-vdW": "by Ru vacancies"}}}, "notes_on_the_results": {"doubts": ["In r²SCAN the guest and a vacancy on the Ru sites still attract by 0.21 eV when 5.17 Å apart. If that comes from the cell's size, that site's solution, binding and activation energies are off by up to as much.", "The route by Ru vacancies has doubts, which its own record lists.", "The route by Al vacancies has doubts, which its own record lists."]}, "run_times": ["r²SCAN relaxation of the perfect supercell, in our DFT code (108 atoms): 33 s on 16 vCPUs (AMD EPYC).", "r²SCAN single points at the full cutoff, on the fine mesh with a search for lower electronic states, and on the coarse mesh, in our DFT code (108 atoms): 963 s on 16 vCPUs (AMD EPYC).", "single points in PBEsol, RPBE, optB86b-vdW, in our DFT code (108 atoms): 70 s on 8 vCPUs (AMD EPYC).", "relaxations of a reference crystal or molecule in each functional, in our DFT code, 8 runs (1 to 2 atoms): 5 to 15 s each on 8 vCPUs (AMD EPYC).", "a search for single sites' forms with the learned potential PET-MAD-S 1.6, which only proposes structures, 2 runs (108 atoms): 81 to 85 s each on 4 vCPUs (AMD EPYC).", "r²SCAN relaxations of one site, in our DFT code, 2 runs (108 atoms): 59 to 77 s each on 8 vCPUs (Intel Xeon 6975P-C, Intel Xeon Platinum 8488C).", "r²SCAN single points at the full cutoff, on the fine mesh with a search for lower electronic states, and on the coarse mesh, in our DFT code, 2 runs (108 atoms): 47 to 67 s each on one H100.", "single points in PBEsol, RPBE, optB86b-vdW, in our DFT code, 2 runs (108 atoms): 10 to 12 s each on one H100."]}